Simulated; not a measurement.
{"material": "amorphous SiO₂/largely crystalline HfO₂ with an oxide layer of 75% Cs and 25% Ga", "family": "dipole layers between amorphous silica and largely crystalline hafnia", "design": {"dopant": "Ga", "codopant": "Cs", "share": 75}, "added_cations_1e14_per_cm2": {"Cs": 5.44, "Ga": 1.81}, "method": "Learned potentials made this structure. NEP89 quenched the two films, and PET-MAD relaxed them, and then, with every mass set to 25 u, melted the middle of the stack at 5000 K, held it at 3200 K for 4.5 ps, cooled it to 1400 K in 9 ps and then to 100 K, and relaxed it. r²SCAN at 500 eV (PAW, Γ point, dipole correction) then relaxed it for up to 12 steps, towards 0.12 eV/Å. Atoms tagged 0 stayed where the potentials put them, and those tagged 2 moved as one body. The undoped stacks' and crystalline oxides' values were calculated beforehand in the DFT code, with the same PAW files. A threshold shift is the vacuum step of a blank, which is the same stack with a layer of HfO₂, less this stack's.", "check_against_measurements": "This method missed its check: for six elements, differences between mean shifts were 0.32 V off, where 0.25 was allowed and predicting no change gives 0.44. That supports a large change's direction, and not its size. The other quantities are unchecked. No measured shift was compared for Cs. No measured shift was compared for Ga.", "limits": "There is no silicon channel, gate metal or fixed charge, and the layer was put at the interface by hand. The potentials have no explicit long-range electrostatics. PET-MAD's energies favour large dipoles more than r²SCAN's do, so it probably exaggerates differences between layers. The slab's free faces can set its gap. The melt's height is fixed by an assumed volume for each oxide, which the added thickness mostly repeats.", "note": "This is one small glass. Its step scatters from glass to glass by 0.6 to 1.2 V, depending on the layer, so only the mean of many is a prediction. A state's shares are as the DFT code divides it among the atoms, and another division would give other shares.", "zero_of_the_shifts": "The blank only adds HfO₂ to HfO₂, which should shift nothing, yet its vacuum step lies 0.26 ± 0.05 V from that of the stack with no layer, for an unknown cause. So the zero of these shifts is unsure by about that much, and those from the blank were mostly more negative than the measured ones.", "threshold_shift_of_all_cells_V": {"mean": -1.679, "standard_error": 0.126, "cells": 123, "mean_from_the_stack_with_no_layer": -1.419}, "r2SCAN": {"vacuum_step_hafnia_less_silica_eV": -0.649, "slab_gap_eV": 4.081, "highest_filled_state_shares": {"O": 0.94, "Si": 0.06, "Hf": 0.0, "Cs": 0.01, "Ga": 0.0}, "lowest_empty_state_shares": {"O": 0.41, "Si": 0.0, "Hf": 0.59, "Cs": 0.0, "Ga": 0.0}, "threshold_shift_V": -1.296, "largest_force_left_eV_per_angstrom": 0.096, "dopants": {"Cs": {"effective_coordination_number": 6.33, "oxygen_bond_angstrom": 3.173, "share_of_its_oxygens_on_Si": 0.7, "share_of_its_oxygens_on_Hf": 0.27}, "Ga": {"effective_coordination_number": 3.95, "oxygen_bond_angstrom": 1.841, "share_of_its_oxygens_on_Si": 0.14, "share_of_its_oxygens_on_Hf": 0.71}}, "Si_O_Si_bridges": 46, "oxygens_on_one_Si": 4, "O_O_bonds": 0}, "structure_from_the_learned_potentials": {"cell_angstrom": [10.5, 10.5, 30.0], "elements": "O O O O O Si Si O Si Si Si Si O O O O O O Si O O O Si O Si Si O Si Si O O O O O O Si O O O O Si O O O O Si Si Si O O O Si Si Si O O O O O O O Si O O O Si O O Si Si O O Hf Hf O Hf Hf O Hf O O O O O Hf O O O O Hf O O Hf Hf Hf Hf Hf O Hf O O Hf Hf O O O O O O O O Hf O O Hf O Hf O O O O O Hf O O Hf O O O O O Hf O O O O Hf O Hf O O O Hf O O Cs Ga Cs Cs O O O O Cs Cs Cs O Ga", "tags": "11100010101011010011110001001100010111001110101101010011110111000111000021212112221112111112212111112221211122222222222121111112212221112112122211111111111111", "positions_angstrom": [[7.661, 0.642, 9.902], [1.309, 7.845, 9.724], [9.853, 8.293, 12.605], [3.056, 2.138, 5.255], [9.836, 2.84, 7.547], [6.588, 8.017, 8.504], [9.361, 6.722, 12.261], [6.633, 6.939, 7.3], [2.815, 8.251, 9.317], [5.746, 5.693, 6.812], [4.908, 3.836, 11.112], [9.728, 3.36, 5.993], [9.601, 9.42, 10.245], [1.735, 10.199, 14.261], [7.892, 8.933, 8.349], [3.172, 1.845, 13.719], [4.562, 0.267, 6.422], [6.863, 2.815, 7.487], [6.329, 6.728, 11.424], [0.94, 2.947, 11.659], [7.875, 9.869, 12.222], [6.529, 7.371, 9.956], [1.737, 2.535, 6.088], [1.404, 1.349, 7.164], [3.181, 6.99, 6.667], [0.635, 6.39, 9.922], [0.522, 5.616, 8.496], [4.098, 9.515, 7.288], [9.423, 9.654, 11.841], [2.212, 0.576, 11.668], [2.936, 9.624, 8.44], [5.341, 8.984, 8.178], [10.031, 4.957, 6.118], [10.201, 0.597, 12.077], [1.696, 6.51, 6.266], [0.876, 1.366, 11.238], [3.658, 8.443, 10.664], [3.955, 9.75, 13.051], [3.284, 7.019, 8.302], [5.412, 4.876, 8.173], [2.765, 0.359, 13.22], [0.577, 1.521, 9.656], [5.61, 5.303, 11.156], [1.871, 3.975, 6.857], [4.944, 3.332, 12.631], [6.883, 3.196, 5.893], [2.054, 4.158, 11.601], [3.752, 3.393, 13.775], [3.531, 8.483, 6.166], [2.542, 4.34, 13.126], [0.426, 2.668, 5.132], [4.666, 9.087, 11.757], [5.512, 3.273, 8.287], [0.095, 1.511, 8.12], [9.702, 6.515, 10.638], [7.72, 6.56, 12.199], [1.5, 5.5, 10.944], [9.965, 5.731, 13.301], [6.562, 4.777, 5.763], [7.115, 1.888, 12.189], [5.581, 10.25, 11.131], [8.628, 10.094, 9.144], [9.449, 0.382, 8.022], [4.343, 6.039, 6.087], [8.344, 2.953, 5.285], [6.996, 0.54, 11.43], [5.602, 2.982, 9.881], [5.448, 7.762, 12.32], [0.892, 5.282, 6.958], [4.426, 1.811, 6.045], [4.299, 2.592, 7.468], [5.72, 2.302, 5.197], [7.42, 1.757, 24.438], [0.629, 1.06, 20.966], [2.167, 0.613, 24.857], [0.294, 6.09, 20.653], [3.919, 1.764, 24.437], [9.179, 4.732, 21.151], [9.16, 8.926, 19.583], [2.164, 5.867, 24.865], [0.416, 3.017, 22.858], [9.167, 8.307, 24.806], [5.756, 4.705, 21.252], [7.368, 4.939, 19.06], [3.785, 0.981, 21.006], [5.671, 0.613, 24.86], [5.448, 2.033, 20.791], [2.254, 2.16, 20.838], [2.157, 10.036, 21.245], [7.229, 0.952, 20.964], [0.571, 10.416, 19.296], [0.414, 5.542, 23.05], [3.914, 7.017, 24.435], [2.202, 9.034, 19.127], [9.167, 9.675, 23.328], [9.114, 3.792, 19.037], [7.474, 6.167, 20.719], [5.566, 10.024, 21.232], [9.981, 1.002, 17.835], [4.353, 4.853, 19.122], [9.164, 5.865, 24.868], [0.416, 1.76, 24.438], [5.668, 9.678, 23.332], [5.752, 7.182, 20.915], [5.666, 5.869, 24.864], [2.165, 5.462, 21.181], [7.523, 7.686, 19.186], [0.607, 7.835, 19.56], [7.419, 0.292, 23.04], [5.666, 3.055, 24.812], [9.167, 3.052, 24.82], [2.166, 9.681, 23.328], [2.163, 8.308, 24.801], [0.416, 8.268, 22.848], [7.417, 7.014, 24.437], [0.416, 0.295, 23.042], [9.166, 4.424, 23.345], [7.426, 3.015, 22.859], [5.663, 8.309, 24.807], [3.708, 7.752, 19.58], [3.917, 8.269, 22.849], [0.851, 1.163, 16.529], [5.865, 3.52, 19.426], [5.436, 2.187, 18.035], [3.808, 0.718, 16.142], [5.825, 8.767, 19.531], [10.319, 2.235, 19.555], [7.421, 8.264, 22.85], [3.916, 5.541, 23.052], [9.144, 7.296, 20.997], [3.92, 0.295, 23.044], [5.666, 4.429, 23.342], [2.168, 3.054, 24.812], [7.381, 10.192, 19.496], [7.731, 2.534, 19.935], [0.045, 5.18, 18.927], [0.415, 7.016, 24.434], [9.006, 2.715, 17.338], [4.073, 6.005, 20.671], [9.165, 0.608, 24.858], [9.204, 10.379, 21.213], [7.418, 5.541, 23.051], [2.164, 4.428, 23.341], [3.918, 3.017, 22.855], [9.23, 9.663, 17.691], [6.466, 1.891, 15.085], [2.17, 10.48, 16.042], [2.497, 3.543, 17.431], [10.27, 7.608, 15.735], [2.115, 9.007, 17.169], [3.337, 3.79, 10.671], [3.639, 0.149, 19.188], [4.228, 3.956, 15.143], [10.142, 3.138, 14.43], [8.539, 3.673, 10.428], [4.502, 7.361, 15.606], [5.456, 9.335, 17.686], [4.732, 0.529, 17.661]]}, "structure_after_r2SCAN": {"cell_angstrom": [10.5, 10.5, 30.0], "elements": "O O O O O Si Si O Si Si Si Si O O O O O O Si O O O Si O Si Si O Si Si O O O O O O Si O O O O Si O O O O Si Si Si O O O Si Si Si O O O O O O O Si O O O Si O O Si Si O O Hf Hf O Hf Hf O Hf O O O O O Hf O O O O Hf O O Hf Hf Hf Hf Hf O Hf O O Hf Hf O O O O O O O O Hf O O Hf O Hf O O O O O Hf O O Hf O O O O O Hf O O O O Hf O Hf O O O Hf O O Cs Ga Cs Cs O O O O Cs Cs Cs O Ga", "tags": "11100010101011010011110001001100010111001110101101010011110111000111000021212112221112111112212111112221211122222222222121111112212221112112122211111111111111", "positions_angstrom": [[7.626, 0.642, 9.876], [1.276, 7.861, 9.686], [9.813, 8.303, 12.592], [3.056, 2.138, 5.255], [9.836, 2.84, 7.547], [6.588, 8.017, 8.504], [9.335, 6.731, 12.237], [6.633, 6.939, 7.3], [2.793, 8.25, 9.309], [5.746, 5.693, 6.812], [4.866, 3.829, 11.125], [9.728, 3.36, 5.993], [9.584, 9.446, 10.249], [1.704, 10.116, 14.26], [7.892, 8.933, 8.349], [3.052, 1.843, 13.771], [4.562, 0.267, 6.422], [6.863, 2.815, 7.487], [6.298, 6.728, 11.423], [0.911, 2.977, 11.65], [7.841, 9.9, 12.203], [6.501, 7.347, 9.943], [1.737, 2.535, 6.088], [1.404, 1.349, 7.164], [3.181, 6.99, 6.667], [0.608, 6.409, 9.913], [0.522, 5.616, 8.496], [4.098, 9.515, 7.288], [9.392, 9.676, 11.843], [2.173, 0.593, 11.691], [2.936, 9.624, 8.44], [5.341, 8.984, 8.178], [10.031, 4.957, 6.118], [10.161, 0.627, 12.078], [1.696, 6.51, 6.266], [0.85, 1.391, 11.248], [3.608, 8.432, 10.672], [3.948, 9.794, 13.031], [3.284, 7.019, 8.302], [5.412, 4.876, 8.173], [2.713, 0.344, 13.248], [0.567, 1.523, 9.659], [5.596, 5.286, 11.201], [1.871, 3.975, 6.857], [4.854, 3.288, 12.634], [6.883, 3.196, 5.893], [2.017, 4.196, 11.61], [3.68, 3.371, 13.793], [3.531, 8.483, 6.166], [2.504, 4.358, 13.138], [0.426, 2.668, 5.132], [4.629, 9.09, 11.748], [5.512, 3.273, 8.287], [0.095, 1.511, 8.12], [9.665, 6.545, 10.608], [7.693, 6.583, 12.192], [1.473, 5.546, 10.959], [9.946, 5.699, 13.23], [6.562, 4.777, 5.763], [7.018, 1.905, 12.132], [5.552, 10.22, 11.074], [8.616, 10.103, 9.14], [9.449, 0.382, 8.022], [4.343, 6.039, 6.087], [8.344, 2.953, 5.285], [6.943, 0.542, 11.394], [5.56, 2.986, 9.882], [5.412, 7.767, 12.303], [0.892, 5.282, 6.958], [4.426, 1.811, 6.045], [4.299, 2.592, 7.468], [5.72, 2.302, 5.197], [7.383, 1.465, 24.472], [0.595, 0.787, 21.007], [2.13, 0.322, 24.891], [0.26, 5.843, 20.683], [3.882, 1.472, 24.471], [9.142, 4.485, 21.183], [9.118, 8.663, 19.604], [2.127, 5.576, 24.899], [0.379, 2.725, 22.892], [9.13, 8.015, 24.84], [5.726, 4.444, 21.287], [7.337, 4.682, 19.095], [3.753, 0.695, 21.045], [5.634, 0.322, 24.894], [5.402, 1.764, 20.817], [2.222, 1.872, 20.883], [2.129, 9.748, 21.271], [7.188, 0.684, 20.999], [0.567, 10.18, 19.319], [0.377, 5.251, 23.084], [3.878, 6.726, 24.469], [2.168, 8.784, 19.144], [9.13, 9.383, 23.362], [9.081, 3.538, 19.094], [7.439, 5.914, 20.761], [5.523, 9.754, 21.266], [9.96, 0.771, 17.882], [4.322, 4.606, 19.165], [9.128, 5.574, 24.902], [0.379, 1.468, 24.472], [5.631, 9.386, 23.366], [5.716, 6.93, 20.947], [5.63, 5.578, 24.898], [2.129, 5.22, 21.219], [7.484, 7.424, 19.218], [0.576, 7.579, 19.57], [7.382, 0.0, 23.074], [5.629, 2.764, 24.846], [9.131, 2.76, 24.854], [2.129, 9.389, 23.362], [2.126, 8.017, 24.835], [0.379, 7.977, 22.882], [7.38, 6.722, 24.471], [0.379, 0.004, 23.076], [9.129, 4.132, 23.379], [7.389, 2.723, 22.893], [5.626, 8.018, 24.841], [3.669, 7.493, 19.604], [3.88, 7.978, 22.882], [0.832, 0.962, 16.578], [5.834, 3.264, 19.471], [5.409, 1.941, 18.059], [3.814, 0.5, 16.143], [5.779, 8.505, 19.56], [10.264, 1.976, 19.624], [7.384, 7.972, 22.884], [3.879, 5.25, 23.086], [9.108, 7.051, 21.023], [3.883, 0.004, 23.078], [5.63, 4.138, 23.376], [2.132, 2.763, 24.846], [7.333, 9.929, 19.531], [7.688, 2.264, 19.968], [0.026, 4.919, 18.964], [0.378, 6.724, 24.468], [8.994, 2.494, 17.376], [4.039, 5.752, 20.713], [9.128, 0.317, 24.892], [9.173, 10.094, 21.242], [7.382, 5.25, 23.085], [2.127, 4.136, 23.375], [3.882, 2.725, 22.889], [9.215, 9.434, 17.726], [6.399, 1.834, 15.104], [2.16, 10.3, 16.067], [2.455, 3.344, 17.508], [10.247, 7.51, 15.72], [2.089, 8.809, 17.173], [3.298, 3.835, 10.673], [3.608, -0.101, 19.204], [4.166, 3.916, 15.166], [10.196, 3.072, 14.522], [8.525, 3.676, 10.476], [4.492, 7.076, 15.711], [5.427, 9.078, 17.71], [4.71, 0.278, 17.687]]}, "run_times": ["melt and quench of 2 cells with the learned potential PET-MAD, 64 runs (158 atoms): 3,193 to 6,081 s each on 4 vCPUs (AMD EPYC).", "r²SCAN relaxation, 125 runs (158 atoms): 126 to 1,366 s each on 16 vCPUs (AMD EPYC, Intel Xeon).", "HSE06 single point, 4 runs (158 atoms): 643 to 978 s each on 16 vCPUs (AMD EPYC, Intel Xeon)."]}